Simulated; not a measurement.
{"formula": "Ti2NbRh3", "space_group": "P4/mmm", "property": "optical response and colour of a metal", "method": {"name": "r²SCAN", "program": "dft", "known_error": "In our tests on 21 metals, its reflectance near 633 nm missed the measured one by 4 percentage points in the median, but by 19 to 28 in copper, TiN and AuAl₂, and in an earlier test by 38 in VN."}, "notes": ["The spectrum is that of independent particles, without local fields or spin–orbit coupling. The free electrons' damping isn't calculated, but taken as 0.1 eV. The transitions between bands are smeared by 0.1 eV, and their lifetimes, which would smooth peaks and dips, are left out.", "A reflectance is a flat surface's at normal incidence, and the colour is that of its mirror reflection in daylight. They and ε are means over polarisations. The film is free-standing and has that mean ε, and the sunlight is AM1.5G. The sphere is far smaller than the wavelength, and a value for a range is a mean over photon energy. The dip is the lowest clear local minimum from 390 to 750 nm, and its place is only rough.", "The lowest plasmon is taken as the first energy at which ε₁ rises through zero with an ε₂ under 2, or under 5 if that zero is sharp. The strongest peak of energy loss can lie far higher. Over 8 eV ε₁ often grazes zero, so the plasmon can be many eV wide, and another zero could have counted. Its energy hasn't been tested against measurement."], "values": {"unscreened_plasma_energy_of_free_electrons_eV": 4.46, "least_unscreened_plasma_energy_over_polarisations_eV": 3.29, "polarisation_of_plasmon_and_onset": "across c", "lowest_plasmon_eV": 11.41, "interband_onset_eV": null, "reflectance_percent": {"450 nm": 51, "550 nm": 53, "633 nm": 57, "650 nm": 57}, "permittivity_at_633_nm": {"ε1": 0.02, "ε2": 26}, "dip_in_reflectance": {"wavelength_nm": 490, "reflectance_percent": 50}, "interband_ε2": {"0.5 eV": 80, "0.75 eV": 65, "1 eV": 42, "1.25 eV": 37, "1.5 eV": 29, "2 eV": 25, "3 eV": 21, "5 eV": 13}, "colour_CIELAB": {"L*": 78, "a*": 3, "b*": 3, "C*": 4}, "sunlight_absorbed_by_an_opaque_piece_percent": 39, "daylight_through_a_10_nm_film_percent": 20, "width_of_hyperbolic_range_eV": 0.0, "absorption_of_a_small_sphere_in_water_um2_per_um3": {"400 to 700 nm": 11, "700 to 1350 nm": 4.3}, "mean_interband_ε2_from_800_to_2500_nm": 49}, "structure": {"cell": {"a": 2.939, "c": 10.438}, "sites": [["Ti", "2g", 0, 0, 0.3387], ["Nb", "1a", 0, 0, 0], ["Rh", "1d", 0.5, 0.5, 0.5], ["Rh", "2h", 0.5, 0.5, 0.1884]], "relaxed_in": "r²SCAN", "starting_structure": "a calculated one from the Alexandria database"}, "ground_state": {"method": "r²SCAN", "program": "dft", "energy_above_hull_meV_per_atom": 32, "magnetic_order": "none"}, "notes_on_the_results": {"notes": ["The free electrons' plasma energy is 4.46 eV (4.9 across c and 3.3 along c). The plasmon is given for light polarised across c, where the crystal conducts best. That polarisation's ε₁ first rises through zero at 1.01 eV, but with an ε₂ of 41 that is too damped to count as a plasmon. The lowest zero that is sharp, or has little loss, is the plasmon at 11.41 eV.", "Up to 8 eV, the mean ε₂ of the transitions between bands has a local peak of 23 at 3.3 eV. For light polarised across c, the ε₂ of the transitions between bands is already over 1 at 0.3 eV, the lowest energy that is looked at, so no onset is given. A clear window, in which it stays under 1 just above the plasmon, is looked for only where the plasmon lies under 5 eV.", "At 633 nm, by axis, ε is −0.03 + 32i across c and 0.11 + 15i along c. Depending on the polarisation, it reflects 61% across c and 49% along c, a contrast of 12 points.", "The absorption of a small sphere of it in water has no strong, clear peak between 0.5 and 5 eV, but rises to 36 μm² per μm³ by 5 eV. The sphere's plasmon needs ε₁ near −3.5 and a small ε₂.", "From 3.23 eV to 3.95 eV, ε₁ is negative for one polarisation and positive for another, and that is the widest of several such stretches. But to count as hyperbolic it has to be larger in size than ε₂ in both, and no such range is 0.05 eV wide. Within that stretch it comes nearest at 3.70 eV, where ε is −3.4 + 19i across c and 4.3 + 24i along c."]}, "run_times": {"this_property": ["r²SCAN single point with independent-particle optics (6 atoms, 726 k-points, 363-point k-mesh for the optics, 105 bands, k·p interpolation between the k-points): 60 s on 4 vCPUs (Intel Xeon)."]}}